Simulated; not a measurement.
{"formula": "Pb2MgNpO8", "space_group": "Cmmm", "property": "magnetic ground state among collinear orders", "method": {"name": "r²SCAN", "program": "dft", "known_error": "On compounds of Ce, Yb and the actinides in our tests, it told rightly whether a magnet has a net moment or is an antiferromagnet in 29 of 41, and gave moments to 30 of 43 that have no magnetic order."}, "notes": ["The moments are spins alone, and a site's is that within a sphere whose radius is about 0.4 of its atom's shortest bond.", "A label such as O3 counts that element's sites, in the structure's order.", "The values with spin–orbit coupling rest on a further run, with no atom moved and the spins started along c. All the others leave it out. A small change in an actinide's spin doesn't show that the coupling matters little.", "A partly filled 5f shell has several states in r²SCAN, and a calculation can end in one that is up to 0.1 eV per atom above the lowest, with another gap and another ranking of the magnetic orders.", "The moments on neptunium are the spins alone, without the orbital moment, which opposes the spin and is usually as large or larger. The real moments on neptunium, and their order, may be quite different, or they may vanish.", "r²SCAN puts the filled 5f levels of neptunium too high and the empty ones too low, so the real gap may be much wider than r²SCAN's, as it was by 1.5 to 2 eV in our tests of three dioxides.", "With spin–orbit coupling a gap in r²SCAN is usually too narrow, so it needn't be nearer the real one than the gap without."], "caution": "Some of these results are doubtful; see the notes after them.", "values": {"magnetic_order": "antiferromagnetic", "kind_of_order_is_decided_in_this_method": true, "net_moment_μB_per_formula_unit": 0.0, "site_moments_μB": {"Np": [1.0, -1.0], "O3": [0.05, -0.05]}, "with_spin_orbit": {"sizes_of_spin_moments_μB": {"Np": 0.93}}, "without_it_on_the_same_k_points": {"sizes_of_spin_moments_μB": {"Np": 1.0}}, "list_of_orders": [{"order": "the ground state's order (spins opposed in half of the Np–Np pairs at 5.01 Å and none at 6.49 Å)", "energy_meV_per_magnetic_atom": -0.6}, {"order": "spins opposed in half of the Np–Np pairs at 5.01 Å and all at 6.49 Å", "energy_meV_per_magnetic_atom": -0.6}, {"order": "spins opposed in none of the Np–Np pairs at 5.01 Å and all at 6.49 Å", "energy_meV_per_magnetic_atom": -0.2}, {"order": "spins opposed in all of the Np–Np pairs at 5.01 Å and all at 6.49 Å", "energy_meV_per_magnetic_atom": -0.1}, {"order": "parallel spins", "energy_meV_per_magnetic_atom": 0}]}, "structure": {"cell": {"a": 7.081, "b": 7.076, "c": 6.492}, "sites": [["Pb", "4k", 0, 0, 0.2419], ["Mg", "2b", 0.5, 0, 0], ["Np", "2c", 0.5, 0, 0.5], ["O", "4g", 0.2023, 0, 0], ["O", "4h", 0.1933, 0, 0.5], ["O", "8n", 0, 0.3161, 0.2632]], "relaxed_in": "r²SCAN", "starting_structure": "a calculated one from the Alexandria database"}, "ground_state": {"method": "r²SCAN", "program": "dft", "energy_above_hull_meV_per_atom": 35}, "notes_on_the_results": {"notes": ["By their coarse meshes of k-points, the list's energies can be several meV off.", "The lowest orders that were compared lie within 1 meV per magnetic atom of each other, so in this method the crystal would order only below about 10 K, if at all, unless other pairs of spins couple more strongly.", "Spins are opposed in half of the Np–Np pairs at 5.01 Å and in none at 6.49 Å. The spins form alternating (110) layers, 5.0 Å apart.", "This is the lowest state found from seven collinear starts. The list's distances and energies, per Np, are from rougher runs with fewer k-points, on the structure relaxed from parallel spins. With the full k-points, and relaxed only where that promised a gain, this state lies 0.6 meV per Np below parallel spins. Relaxing this order promised next to no gain, so its structure is the one to which the parallel start relaxed. The list leaves out further states, from 0.0 up."]}}